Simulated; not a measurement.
{"material": "amorphous Si₆₈Ca₂₀B₁₂ oxynitride with 60% N", "nominal_atomic_percent": {"B": 5.13, "Ca": 8.55, "N": 34.34, "O": 22.89, "Si": 29.08}, "how_its_cells_were_made": "The learned potential PET-MAD-S 1.6 cooled 6 melts of about 99 atoms (starting temperature 3700 to 4200 K) at 100 to 120 K/ps, with its pressure corrected to DFT's, to 45% of their starting temperature, and then to 300 K in a few ps. VASP, in r²SCAN+rVV10 without spin, then relaxed each glass's atoms and volume at 0 K. Springs kept the hot anions from pairing. So fast a quench leaves more disorder than a real glass has, and the composition may really crystallise or unmix.", "caution": "Some of these results are doubtful; see the notes after them.", "cell": "Number 2 of 6. One cell's values scatter about the glass's.", "atoms_in_the_cell": {"B": 5, "Ca": 8, "N": 33, "O": 22, "Si": 28}, "structure": {"method": "A learned potential's quench, last relaxed in r²SCAN+rVV10 by our DFT code.", "cubic_cell_side_angstrom": 10.456, "positions_angstrom": {"B": [[2.24, 9.36, 6.11], [6.54, 9.97, 8.03], [7.78, 0.59, 1.73], [3.85, 5.12, 5.66], [6.49, 7.8, 5.31]], "Ca": [[10.43, 3.56, 7.9], [8.38, 4.79, 4.93], [1.45, 6.74, 7.14], [7.49, 0.89, 4.87], [6.43, 3.1, 0.38], [5.72, 9.79, 0.28], [9.09, 8.48, 5.41], [4.02, 1.0, 7.52]], "N": [[6.36, 9.24, 5.13], [6.97, 4.64, 6.84], [1.28, 6.8, 3.17], [7.41, 7.07, 4.48], [2.64, 6.23, 0.34], [9.99, 8.56, 3.04], [1.91, 0.12, 6.78], [0.36, 4.66, 1.0], [6.56, 0.66, 2.38], [5.31, 9.55, 8.23], [3.97, 4.26, 9.58], [1.7, 9.76, 2.87], [8.45, 3.22, 1.59], [2.91, 3.45, 1.15], [1.26, 8.47, 5.49], [6.14, 5.97, 9.04], [8.99, 5.93, 2.55], [4.74, 4.42, 4.79], [5.95, 2.3, 6.55], [3.81, 7.15, 8.47], [8.34, 7.23, 7.41], [5.78, 7.2, 6.49], [3.67, 8.81, 0.68], [1.55, 4.0, 3.51], [4.17, 4.77, 7.03], [0.11, 7.29, 0.54], [9.98, 1.62, 9.2], [7.55, 8.19, 10.0], [0.6, 2.03, 1.58], [3.73, 9.06, 6.1], [0.42, 10.1, 0.49], [7.86, 10.25, 8.17], [9.07, 0.57, 2.47]], "O": [[4.66, 1.7, 9.88], [4.12, 8.88, 3.39], [6.64, 6.97, 1.55], [6.68, 4.95, 3.24], [8.73, 2.68, 6.53], [3.89, 0.63, 1.95], [8.18, 5.37, 0.06], [7.49, 2.45, 8.84], [9.69, 2.85, 3.92], [3.66, 5.45, 2.8], [4.72, 0.74, 4.42], [2.06, 1.84, 9.66], [9.69, 0.24, 5.54], [5.23, 4.82, 1.3], [2.74, 5.84, 5.25], [5.16, 2.84, 2.78], [0.75, 5.48, 8.85], [0.09, 4.75, 5.72], [7.75, 0.69, 0.27], [1.78, 8.32, 9.25], [9.96, 8.84, 8.7], [0.98, 2.36, 5.83]], "Si": [[9.51, 2.22, 2.37], [1.39, 3.51, 1.82], [0.5, 3.52, 4.75], [5.08, 1.24, 2.88], [5.47, 3.9, 6.24], [0.65, 1.29, 10.4], [9.08, 4.72, 1.28], [2.28, 5.56, 3.68], [7.35, 2.96, 7.27], [1.18, 8.4, 3.83], [4.75, 9.56, 4.76], [4.51, 5.5, 8.55], [8.41, 1.1, 9.25], [3.11, 7.71, 10.03], [10.26, 7.06, 2.24], [0.58, 0.8, 6.11], [3.27, 9.56, 2.13], [0.06, 10.0, 2.19], [8.39, 8.44, 8.6], [3.68, 4.93, 0.76], [3.41, 2.69, 10.14], [7.35, 6.45, 2.93], [0.4, 8.68, 10.04], [7.09, 6.64, 10.41], [5.1, 4.48, 3.05], [0.98, 5.87, 10.41], [6.92, 6.29, 7.47], [4.65, 8.2, 7.31]]}}, "density": {"method": "The volume that VASP's r²SCAN+rVV10 gave after the learned potential's quench.", "known_error": "It was 4% from the measured density (root mean square) in 45 oxide glasses and dense films.", "g_per_cm3": 2.87}, "thermal_conductivity": {"method": "Calculated by the harmonic theory of Allen and Feldman, in r²SCAN+rVV10 without spin, by our plane-wave PAW DFT code. That relaxed the cell's atoms again at its volume, to 0.003 eV/Å, and found its force constants by perturbation theory, at 500 eV and Γ. They were interpolated to 4×4×4 wavevectors, with the long-ranged forces of the Born charges. A mode's diffusivity sums its couplings to the others by the heat flux, and we gave that sum's delta function a Gaussian's standard deviation of 1.7 meV, which is four spacings of the lower half of the modes. The modes have Bose–Einstein statistics, and the structure is frozen at every temperature. Anharmonicity, the long free paths of sound waves, any electrons' heat and a film's interfaces are left out.", "known_error": "It usually reads low, and it failed its check on films. For about 55 bulk oxide glasses at room temperature, it gave a median 0.8 of the measured value, and 0.65 to 1.1 for eight in ten. About a quarter of those were measured as diffusivities, which we multiplied by our own heat capacities. For 19 oxide and nitride films the median was 0.8 too, but that range was 0.5 to 1.6, and it predicted the changes between one laboratory's films no better than assuming none. In–Zn and In–Ga–Zn oxides read 0.45 to 0.75, and no oxide of Hf or Zr could be checked. Other temperatures are nearly unchecked, and the cold values can be much lower still, as Si₃N₄'s was at 100 K.", "at_300_k_w_per_m_k": 1.02, "along_x_y_and_z_at_300_k_w_per_m_k": [1.04, 1.03, 0.983], "by_temperature_w_per_m_k": {"100 K": 0.434, "150 K": 0.65, "200 K": 0.809, "250 K": 0.928, "300 K": 1.02, "400 K": 1.14, "500 K": 1.21, "600 K": 1.26}}, "dielectric_response": {"method": "Perturbation theory in r²SCAN+rVV10 by our DFT code, on a shifted 2×2×2 mesh, with the ions' part from the harmonic modes at Γ. One soft mode can dominate that part in a cell.", "known_error": "These weren't themselves checked against measurements. In 356 oxide cells both constants were a median 2% above those of a method in VASP, whose static constant erred by about 25% against measured oxides. That one was 1.6 to 1.8 times too high for five of nine films with much La or Zr, and only 0.4 to 0.6 of the four highest measured constants, those of Nb₂O₅, SrTa₂O₆, LaLuO₃ and a bismuth borate.", "electronic_dielectric_constant": 3.46, "static_dielectric_constant": 10.4, "mean_born_charges_e": {"B": 1.98, "Ca": 2.46, "N": -2.28, "O": -1.97, "Si": 3.18}}, "notes_on_the_results": {"caution": ["In this cell, as last relaxed in r²SCAN+rVV10 by our DFT code, boron has only two neighbours within 2 Å at 1 of 5 sites. The learned potential's fast quench often leaves such atoms, which a real glass needn't have. In r²SCAN+rVV10, cells with them typically have a harmonic mode at 1,800 to 2,100 cm⁻¹, which cells without them lack."]}, "run_times": ["r²SCAN+rVV10 relaxation, perturbation theory with a field and Allen–Feldman sums in our DFT code (96 atoms): 328 s on 16 vCPUs (AMD EPYC)."]}